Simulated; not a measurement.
{"reaction": "Cr(CO)5(OH2) → Cr(CO)5 + H2O", "what": "Loss of OH2 from aquapentacarbonylchromium as a neutral molecule, in the gas", "ligands": {"CO": "carbonyl", "OH2": "aqua"}, "about": "Each species is calculated as one uncharged molecule in vacuum, in its lowest form found, whatever its form in a real solid, liquid or vapour. Molecules are chosen to fill series, and some have never been made.", "series": ["Loss of OH2 from M(CO)5(OH2) as a neutral molecule, in the gas", "Loss of L from Cr(CO)5L as a neutral molecule, in the gas"], "method": {"program": "The DFT code, in Gaussian basis sets, with all electrons and scalar relativity (X2C).", "structures": "Shapes, conformers and spins were searched with the learned potential OrbMol-v2. The lowest few of each spin were then relaxed in PBE0-D3(BJ), which also gave the harmonic vibrations. That used x2c-TZVPPall on C and H, and the energies' basis on other atoms.", "energies": "Single points on those structures, each with a search for lower electronic states, in x2c-TZVPPall (quadruple zeta from K on) with added diffuse functions, and with no counterpoise correction. Open shells are unrestricted, and so is a singlet where that lowers it. Each species has the spin that is lowest in ωB97M-V, which is the main method. ωB97M(2) is a double hybrid. Its second-order term can fail badly for a partly filled d shell, above all in the first row.", "CCSD(T)": "On restricted Hartree–Fock orbitals, in x2c-TZVPPall, plus MP2's change on going to x2c-QZVPPall with added diffuse functions. Hf to Hg instead have cc-pwCVTZ-PP and cc-pwCVQZ-PP, with core potentials. The valence is correlated, with any shells just under it, and the rest is frozen. It isn't extrapolated to a complete basis.", "thermal_terms": "An ideal gas at 1 bar, of rigid rotors with PBE0-D3(BJ)'s unscaled harmonic vibrations. The entropy of modes under about 100 cm⁻¹ is damped by Grimme's formula. Only one conformer counts, so entropies and free energies of floppy molecules are rough. All the methods share these terms, and the spin–orbit shift.", "charges_and_bond_orders": "Intrinsic charges and spin populations come from the DFT code's own form of intrinsic atomic orbitals, and bond orders are Wiberg–Mayer indices in similar orbitals.", "spin_orbit_coupling": "Only degenerate radicals' first-order lowering is counted, from their PBE0 orbitals, or for a free atom from the DFT code's built-in PBE atom."}, "check_against_measurements": "On 25 measured binding enthalpies of neutral ligands (mostly CO on transition metals, and amines and ethers on group 13), ωB97M-V is off by a mean of 13 kJ/mol (12%), and misses the marks that were set beforehand. Its changes between like molecules are 52% off, and 23 of the 27 clear ones have the right sign. The other methods' mean errors are PBE0-D3(BJ) 14% (a miss), r²SCAN-D4 17% (a miss), ωB97M(2) 27% (a miss), CCSD(T) 9.9% on 18. CCSD(T)'s leaves out 2 cases with a free Cu atom or opposed spins, withheld by a rule made after this check showed that such values can be far off.", "check_of_the_search": "Of 139 random reactions that were searched again, with 2.5 times the effort and other random starts, 0 of 263 species and 2 of 32 saddles came out over 4 kJ/mol lower. The largest fall in a barrier was 41 kJ/mol (13%). The reaction enthalpies moved by a mean of 0.1 kJ/mol (0.04%). That leaves out 1 whose repeat hadn't ended.", "doubts": ["Some of these results are doubtful; see the notes after them."], "products_less_reactants": {"enthalpy_at_298_K_kJ_per_mol": {"ωB97M-V": 70.4, "PBE0-D3(BJ)": 72.0, "r²SCAN-D4": 79.4, "ωB97M(2)": 83.6, "CCSD(T)": 78.0}, "agreement": "The 5 values agree on its sign. They span 13 kJ/mol, or 19% of ωB97M-V's.", "its_parts_kJ_per_mol": {"ωB97M-V electronic energy": 78.2, "spin–orbit shift": 0.0, "PBE0-D3(BJ) zero-point energy": -9.9, "heating to 298 K": 2.1}, "PBE0-D3(BJ)_entropy_at_298_K_J_per_mol_K": 125, "ωB97M-V_Gibbs_energy_at_1_bar_kJ_per_mol": {"298 K": 33, "500 K": 7, "700 K": -19}, "D3(BJ)_dispersion's_part_of_PBE0's_value_kJ_per_mol": 9.0}, "the_broken_bond_in_PBE0-D3(BJ)": {"ligand": "OH2", "distances_Å": {"Cr–O": 2.221}, "bond_order": 0.19, "relaxed_force_constant_N_per_m": 73, "ligand's_intrinsic_charge_e": 0.12, "ligand's_Bader_charge_e": 0.06, "electronic_energy_to_part_the_unrelaxed_fragments_kJ_per_mol": 81, "their_relaxation_afterwards_kJ_per_mol": {"the rest": -1, "the ligand": 0}}, "ceilings_on_the_rate": {"method": "A rough ceiling, as no path was searched: the equilibrium constant, times the rate at which the two products would rejoin if every collision of hard spheres 5 Å across did so, and at most kT/h. A barrier to rejoining, a change of spin or the need to line up makes the real rate lower, perhaps by powers of ten. It's the forward rate alone, in the high-pressure limit, so a small molecule at a reactor's pressure can be far slower, and a surface far faster. The rates aren't checked against measurements, and an error of 10 kJ/mol changes one 8-fold at 300 °C. The methods share their entropies, whose error can be tenfold too, and isn't in the spread.", "200 °C": {"log10_of_the_rate_per_s": {"ωB97M-V": 8.8, "PBE0-D3(BJ)": 8.7, "r²SCAN-D4": 7.9, "ωB97M(2)": 7.4, "CCSD(T)": 8.0}, "spread_across_methods_in_powers_of_ten": 1.4, "in_ωB97M-V": {"set_by": "the products' parting", "ΔH_kJ_per_mol": 69, "log10_of_the_prefactor_of_exp(−ΔH/RT)_per_s": 16.4}}, "300 °C": {"log10_of_the_rate_per_s": {"ωB97M-V": 10.2, "PBE0-D3(BJ)": 10.0, "r²SCAN-D4": 9.4, "ωB97M(2)": 9.0, "CCSD(T)": 9.5}, "spread_across_methods_in_powers_of_ten": 1.2, "in_ωB97M-V": {"set_by": "the products' parting", "ΔH_kJ_per_mol": 67, "log10_of_the_prefactor_of_exp(−ΔH/RT)_per_s": 16.3}}, "400 °C": {"log10_of_the_rate_per_s": {"ωB97M-V": 11.1, "PBE0-D3(BJ)": 11.0, "r²SCAN-D4": 10.4, "ωB97M(2)": 10.1, "CCSD(T)": 10.5}, "spread_across_methods_in_powers_of_ten": 1.0, "in_ωB97M-V": {"set_by": "the products' parting", "ΔH_kJ_per_mol": 66, "log10_of_the_prefactor_of_exp(−ΔH/RT)_per_s": 16.2}}}, "species": [{"species": "Cr(CO)5(OH2)", "name": "aquapentacarbonylchromium", "formula": "C5H2CrO6", "spin": "singlet", "spins_tried": ["singlet", "triplet", "quintet"], "starts_relaxed": {"by the learned potential": 34, "by DFT, until clearly higher": 3}, "in_PBE0-D3(BJ)": {"bonds_to_the_centre": [{"ligand": "CO", "count": 2, "distances_Å": {"Cr–C": 1.894}, "bond_order": 0.78, "relaxed_force_constant_N_per_m": 217, "ligand's_intrinsic_charge_e": -0.08}, {"ligand": "CO", "count": 2, "distances_Å": {"Cr–C": 1.884}, "bond_order": 0.82, "relaxed_force_constant_N_per_m": 232, "ligand's_intrinsic_charge_e": -0.11}, {"ligand": "CO", "count": 1, "distances_Å": {"Cr–C": 1.826}, "bond_order": 1.0, "relaxed_force_constant_N_per_m": 308, "ligand's_intrinsic_charge_e": -0.11}, {"ligand": "OH2", "count": 1, "distances_Å": {"Cr–O": 2.221}, "bond_order": 0.19, "relaxed_force_constant_N_per_m": 73, "ligand's_intrinsic_charge_e": 0.12}], "angles_degrees": {"C–Cr–C": [88, 89, 90, 177], "C–Cr–O": [90, 93, 178]}, "centre's_charge_e": {"intrinsic": 0.37, "Bader": 1.19}, "dipole_moment_D": 5.23, "highest_filled_level_eV": -6.5, "orbital_gap_eV": 4.25, "zero_point_energy_kJ_per_mol": 179.1, "entropy_at_298_K_J_per_mol_K": 494, "strongest_harmonic_infrared_bands_[cm⁻¹,km/mol]": [[430, 116], [701, 252], [2046, 928], [2062, 4114], [2095, 141]], "atoms_Å": "Cr 0.000 0.000 0.000; C -0.350 1.824 0.371; O -0.561 2.933 0.526; C -1.861 -0.349 -0.005; O -2.981 -0.545 -0.079; C 0.350 -1.795 -0.454; O 0.563 -2.865 -0.792; C -0.111 0.378 -1.783; O -0.179 0.614 -2.904; C 1.845 0.366 -0.092; O 2.957 0.596 -0.217; O 0.075 -0.419 2.179; H -0.047 -1.345 2.397; H 0.898 -0.155 2.595"}}, {"species": "Cr(CO)5", "name": "pentacarbonylchromium", "formula": "C5CrO5", "spin": "singlet", "spins_tried": ["singlet", "triplet", "quintet"], "starts_relaxed": {"by the learned potential": 40, "by DFT, until clearly higher": 3}, "in_PBE0-D3(BJ)": {"bonds_to_the_centre": [{"ligand": "CO", "count": 4, "distances_Å": {"Cr–C": 1.893}, "bond_order": 0.79, "relaxed_force_constant_N_per_m": 225, "ligand's_intrinsic_charge_e": -0.07}, {"ligand": "CO", "count": 1, "distances_Å": {"Cr–C": 1.82}, "bond_order": 1.06, "relaxed_force_constant_N_per_m": 303, "ligand's_intrinsic_charge_e": -0.09}], "angles_degrees": {"C–Cr–C": [90, 179]}, "centre's_charge_e": {"intrinsic": 0.38, "Bader": 1.15}, "dipole_moment_D": 2.3, "highest_filled_level_eV": -7.08, "orbital_gap_eV": 3.7, "zero_point_energy_kJ_per_mol": 112.5, "entropy_at_298_K_J_per_mol_K": 430, "strongest_harmonic_infrared_bands_[cm⁻¹,km/mol]": [[463, 109], [682, 174], [701, 89], [2059, 860], [2081, 4323]], "atoms_Å": "Cr 0.000 0.000 0.000; C 1.654 0.601 -0.699; O 2.616 0.977 -1.177; C -0.803 0.420 -1.579; O -1.307 0.685 -2.572; C -1.668 -0.594 0.671; O -2.698 -0.934 1.015; C -0.367 1.746 0.633; O -0.617 2.809 0.955; C 0.353 -1.739 -0.661; O 0.535 -2.766 -1.116"}}, {"species": "H2O", "name": "water", "formula": "H2O", "smiles": "O", "spin": "singlet"}], "notes_on_the_results": {"doubts": ["In PBE0-D3(BJ), Cr(CO)5(OH2) keeps 1 stray imaginary mode, of up to 50i cm⁻¹, which pushing the atoms that way didn't remove."]}, "run_times": ["search over shapes, conformers and spins, with the learned potential OrbMol-v2, 3 runs (3 to 14 atoms): 13 to 111 s each on 4 vCPUs (AMD EPYC).", "PBE0-D3(BJ) relaxations and vibrations, in the DFT code, 2 runs (11 to 14 atoms): 739 to 871 s each on 8 vCPUs (AMD EPYC).", "single points in four functionals, with PBE0's charges and bond orders, in the DFT code, 2 runs (11 to 14 atoms): 195 to 358 s each on 8 vCPUs (AMD EPYC).", "PBE0-D3(BJ) relaxations and vibrations, in the DFT code (3 atoms): 7 s on 4 vCPUs (AMD EPYC).", "single points in four functionals, with PBE0's charges and bond orders, in the DFT code (3 atoms): 13 s on 4 vCPUs (AMD EPYC).", "CCSD(T) in a triple-zeta basis, and MP2 in a quadruple-zeta one, in the DFT code, 2 runs (11 to 14 atoms): 528 to 1,484 s each on 16 vCPUs (AMD EPYC).", "CCSD(T) in a triple-zeta basis, and MP2 in a quadruple-zeta one, in the DFT code (3 atoms): 3 s on 4 vCPUs (AMD EPYC).", "PBE0-D3(BJ) single points of the two unrelaxed fragments, in the DFT code (11 atoms): 43 s on 4 vCPUs (AMD EPYC)."]}